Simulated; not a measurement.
{"title": "Selective deposition: H₂ [hydrogen] on what Ru(tmm)(CO)₃ [tricarbonyl(trimethylenemethane)ruthenium] leaves on Cu₂O(100) with 5.6 bridging OH per nm² (a model of copper's native oxide)", "notation": "A star marks what is bound to the surface. ·H marks a molecule or ligand that has taken up a hydrogen. tmm is trimethylenemethane and CO is carbonyl. Where an atom is called the face's, it may be the fragment's.", "series": [{"series": "Selective deposition: H₂ [hydrogen] on what Ru(tmm)(CO)₃ [tricarbonyl(trimethylenemethane)ruthenium] leaves on each surface", "what_changes": "the surface"}, {"series": "Selective deposition: H₂ [hydrogen] on what each precursor leaves on Cu₂O(100) with 5.6 bridging OH per nm² (a model of copper's native oxide)", "what_changes": "the precursor"}, {"series": "Selective deposition: each co-reactant on what Ru(tmm)(CO)₃ [tricarbonyl(trimethylenemethane)ruthenium] leaves on Cu₂O(100) with 5.6 bridging OH per nm² (a model of copper's native oxide)", "what_changes": "the co-reactant"}], "method": {"slab": "The slab was cut from the bulk crystal, with 4 planes of Cu, and an H on each outer O of both sides, so that every Cu is Cu(I) with two bonds. The whole slab was relaxed, and its lower half then held. Three anneals of 1.5 ps from 550 K in r²SCAN+rVV10 found no lower form. It carries the product of the fastest first reaction that was found, Ru(tmm)(CO)₃ → Ru(tmm)(CO)₂* + CO. For this record DFT relaxed all but the 56 held atoms of the slab's 135 (Cu₆₄RuC₆H₂₂O₄₂), in a periodic cell of 11.96 by 11.96 Å at 90° (1.43 nm²) that is 30 Å high.", "dft": "Plane-wave PAW DFT, with a cutoff of 540 eV (around which the plane waves fade out), the Γ point alone, Gaussian smearing of 0.01 eV and a dipole correction. Each gas is one molecule in a box, at the same cutoff. Structures were converged on r²SCAN+rVV10's own forces, to 0.03 eV/Å unless a doubt says otherwise, by our optimiser, in which a learned potential only chooses the next point. Each energy is then a single point with a search for lower electronic states, magnetic ones included. The values in HSE06-D3(BJ), optB88-vdW and rev-vdW-DF2 are such single points on r²SCAN+rVV10's structures, and not those methods' own minima or saddles. ωB97M-V was run only where r²SCAN+rVV10 gives the slab a gap of over 1.2 eV in all the states concerned.", "search_for_poses": "The bound state is the lowest unreacted one that the searches for reactions met, so only places near the reacting sites were tried.", "search_for_reactions": "The sorts of reaction were chosen by rule, from the molecule's groups and the face's sites. Each was searched with the potential PET-MAD (PET-MAD-S 1.6, learned from r²SCAN without spin), with D3(BJ) added, from many docked starts at a few sites of each kind, by climbing from half-made bonds and by driving them. A second search with a learned potential proposed further paths. DFT followed the likeliest paths of the likeliest sorts, going by their tops and by how firmly their products are held. A product is its own path's, where one was joined, and a lower one may lie at another site. A saddle has a negative curvature in DFT, and was followed down on both sides. No barrier was searched for between the gas, the bound state and a path's own start. A lower path, or another reaction altogether, may exist.", "warnings": "The optimiser's points go through the program's interface for dynamics, which can warn of a trajectory's energy whenever the search jumps to an unrelated structure. A real change of electronic state at a given structure shows against its single point, and is then listed as a doubt.", "states": "All of these are r²SCAN+rVV10's, unless a key names another method. An atom's number is its place in the cell, and a bonded neighbour is any atom within about 1.3 times the sum of the covalent radii, which at a saddle can be a mere contact. Energies count from the surface before the step, with any arriving gas far away. An imaginary wavenumber is from DFT's curvature along a direction that the optimiser's model gave, so its size is a lower limit. A slab's gap and edges are those of the whole thin slab at its k-points, surface states and underside included, so they aren't the material's own. Where a molecule has no bound empty level, its LUMO is a state of its box. The dipole is the whole cell's, and is positive where its positive end is on top. Lists of vibrations hold the other atoms still, and so can give a smaller imaginary one. Positions are those of the molecule and the atoms that hold it, with the vacuum along +z."}, "known_errors": ["This method's transition states missed our check against measurements: r²SCAN+rVV10 put 18 of 19, mostly of small molecules on silicon and metals, lower against the gas than experiments do, and was off by 0.38 eV on average (76% of their mean size, or 3.7 decades in a rate at 250 °C), and rev-vdW-DF2 by 0.30 eV (59%). A second check judged r²SCAN+rVV10's mean errors by pass marks that we fixed beforehand. Its measurements are mostly of small molecules, and its desorptions mostly of weakly bound ones, near 200 K. The 55 free-energy barriers to desorption from metals were 22% off, mostly too high, which passes, but is no better than guessing one value for all (rev-vdW-DF2 was 30% off, mostly too low, and misses). Without Au and Ag r²SCAN+rVV10's error is 32%, which would miss. The 31 on bare oxides and graphite were 18% off, which passes (rev-vdW-DF2 was 29% off, and misses). The 20 prefactors of desorption were 1.5 decades off, mostly too high, which only just passes, but is no better than guessing one value for all. The 16 free-energy barriers to a first reaction on metals were 26% off, mostly too low, which misses (rev-vdW-DF2 was 26% off, mostly too low, and misses). The 14 free-energy barriers to a layer's decomposition on metals were 51% off, mostly too high, which misses, and is no better than guessing one value for all (rev-vdW-DF2 was 50% off, and misses). The worst was four times too high, in a perfect layer that left its fragments no free site, and 3 more layers gave no value. The 10 chances that a precursor reacts at a collision were 4.2 decades off, too high in 8, which misses, and is no better than guessing one value for all (rev-vdW-DF2 was 4.0 decades off, too high in 8, and misses). About half of those references are our estimates from the dose that saturates a face, whereas the calculation is for its best site. The 12 chances that H₂ or CH₄ reacts at a collision with a metal were 1.6 decades off, too high in 12, which passes (rev-vdW-DF2 was 1.0 decades off, too high in 10, and passes). The 43 full layers' densities were 27% off, which misses. On metals the outcome was right for 42 of 43 molecules that react on heating, and 18 of 27 that leave whole, which misses. Another 5 of its slowest cases hadn't ended. No rate was checked for a precursor of Mo, Ru or Hf, on a native oxide, or for any precursor on a layer.", "In r²SCAN+rVV10, 39 bound states moved by 0.02 eV on average (1% of the binding), and by 0.2 eV at most. The tops of 34 fastest reactions moved by 0.11 eV (11% of the barrier): four were lower by 0.1 to 0.5 eV, and three were higher, the worst by 0.8 and 1.2 eV. Once a slower reaction's top fell by 0.5 eV, which made it the fastest. Both searches share their potentials and their rules for sites, so they can miss the same path.", "Outside the rates, energies are electronic ones, extrapolated to no smearing, with no zero-point, thermal or entropy terms and no spin–orbit coupling. They hold for this slab and coverage, and the slab's size wasn't varied for this case.", "The face is one ideal slab, without steps, defects or impurities other than any that its description names, and it carries one such molecule in each cell.", "These are calculated steps on ideal slabs, and no forecast of whether or where a film grows, even where the methods agree. A rule that we built on such steps called 22 of 50 published cases of selective deposition rightly (44%), where always saying “no selectivity” gets 25."], "doubts": ["A real native oxide is disordered, can have Cu(II) at its top, and has the metal beneath it. This slab has none of those, and no Cu that lacks a bond.", "The fragment is taken as given. By r²SCAN+rVV10 at 250 °C and 10 Pa it forms at 10^-6.3 s⁻¹ for each site. That first reaction has doubts of its own."], "binding": {"value": {"quantity": "adsorption energy, which is negative where it binds. With its sign turned it's the barrier to desorption, if none lies in the way of adsorption", "eV": {"r²SCAN+rVV10": -0.09, "HSE06-D3(BJ)": -0.12, "optB88-vdW": -0.11, "rev-vdW-DF2": -0.08}, "agreement": "The slab's 4 methods with dispersion agree on the sign, and span 0.04 eV, about a value near zero."}, "held_by": "no bond or hydrogen bond, going by distances", "shortest_distances_Å": {"its H to the face's Cu": 3.1}, "states": {"the surface alone": {"bonded_neighbours_Å": {"Cu87": "O80 1.83, O103 1.84", "O104": "H120 0.96, Cu88 1.85, Cu96 1.85"}, "bader_charges_e": {"Cu87": 0.59, "O104": -1.15}, "gap_eV": {"r²SCAN+rVV10": 1.14, "HSE06-D3(BJ)": 2.38}, "band_edges_from_the_vacuum_eV": {"r²SCAN+rVV10": {"highest_filled": -4.33, "lowest_empty": -3.19}, "HSE06-D3(BJ)": {"highest_filled": -5.1, "lowest_empty": -2.71}}, "dipole_e_Å": -0.13}, "the free molecule": {"bonded_neighbours_Å": {"H136": "H137 0.74", "H137": "H136 0.74"}, "bader_charges_e": {"H136": 0.0, "H137": 0.0}, "homo_lumo_gap_eV": {"r²SCAN+rVV10": 10.91, "HSE06-D3(BJ)": 11.49}}, "the bound molecule": {"bonded_neighbours_Å": {"Cu87": "O80 1.84, O103 1.84", "O104": "H120 0.96, Cu88 1.85, Cu96 1.85", "H136": "H137 0.75", "H137": "H136 0.75"}, "bader_charges_e": {"Cu87": 0.59, "O104": -1.16, "H136": -0.03, "H137": 0.02, "sum over the atoms from the gas": -0.01}, "gap_eV": {"r²SCAN+rVV10": 1.14, "HSE06-D3(BJ)": 2.39}, "dipole_e_Å": -0.12}}, "vibrations": {"method": "r²SCAN+rVV10, harmonic, with imaginary wavenumbers written as negative", "moving_atoms": "H2", "zero_point_energy_less_the_reactants_eV": 0.05, "wavenumbers_per_cm": [4339, 293, 232, 163, 84, 66]}, "positions_Å": "O80 -2.99 14.95 12.90; Cu87 -2.95 13.39 13.86; Cu88 -0.04 16.34 13.93; Cu96 -0.04 13.59 13.91; O103 -2.98 11.95 15.00; O104 -0.14 14.96 15.15; H120 0.64 14.97 15.73; H136 -2.92 14.70 17.09; H137 -2.41 14.82 16.55"}, "reactions": [{"sort": "displacement of the whole fragment from the face", "equation": "Ru(tmm)(CO)₂* + H₂ → Ru(tmm)(CO)₂(H₂), which leaves the face", "outcome": "All the structures that it had calculated, on any proposed path, were then linked to their near neighbours. The top that is given is the highest structure on the lowest such chain from the whole molecule to a product of this sort, perhaps at another site. That product is the one given on the surface. The products apart are the first search's, at the same site. Any doubts or notes on a saddle or a path are the first search's.", "doubts": ["Its top is the highest structure on the lowest way through all that DFT's search calculated, and may be no true saddle."], "values": [{"quantity": "barrier, from the bound molecule to the approximate top", "eV": {"r²SCAN+rVV10": 0.78, "HSE06-D3(BJ)": 0.85, "optB88-vdW": 0.77, "rev-vdW-DF2": 0.73}, "agreement": "The slab's 4 methods with dispersion span 0.12 eV, or 15% of r²SCAN+rVV10's value."}, {"quantity": "energy of the approximate top, from the reactants apart", "eV": {"r²SCAN+rVV10": 0.69, "HSE06-D3(BJ)": 0.73, "optB88-vdW": 0.66, "rev-vdW-DF2": 0.65}, "agreement": "The slab's 4 methods with dispersion agree on the sign, and span 0.08 eV, or 12% of r²SCAN+rVV10's value."}, {"quantity": "reaction energy with all the products on the surface, from the reactants apart", "eV": {"r²SCAN+rVV10": 0.03, "HSE06-D3(BJ)": -0.04, "optB88-vdW": 0.11, "rev-vdW-DF2": 0.03}, "agreement": "The slab's 4 methods with dispersion disagree on the sign, and span 0.15 eV."}, {"quantity": "reaction energy with the by-product in the gas, from the reactants apart", "eV": {"r²SCAN+rVV10": 0.71, "HSE06-D3(BJ)": 0.73, "optB88-vdW": 0.77, "rev-vdW-DF2": 0.52}, "agreement": "The slab's 4 methods with dispersion agree on the sign, and span 0.25 eV, or 35% of r²SCAN+rVV10's value."}, {"quantity": "desorption energy of the by-product, which includes the surface's relaxation afterwards, with no barrier searched for", "eV": {"r²SCAN+rVV10": 0.69, "HSE06-D3(BJ)": 0.77, "optB88-vdW": 0.66, "rev-vdW-DF2": 0.48}, "agreement": "The slab's 4 methods with dispersion agree on the sign, and span 0.29 eV, or 42% of r²SCAN+rVV10's value."}], "states": [{"state": "the approximate top", "lengths_Å": {"Ru121–H137": 2.68, "Ru121–O102": 2.92, "Ru121–H136": 2.22, "H136–H137": 0.77}, "bonded_neighbours_Å": {"O102": "H118 0.97, Cu94 1.86, Cu86 1.87", "Ru121": "C132 1.87, C134 1.88, C123 2.07, C124 2.13, C122 2.26, C125 2.30", "H136": "H137 0.77", "H137": "H136 0.77"}, "bader_charges_e": {"O102": -1.16, "Ru121": 0.85, "H136": -0.04, "H137": 0.0}, "gap_eV": {"r²SCAN+rVV10": 1.15, "HSE06-D3(BJ)": 2.38}, "dipole_e_Å": 0.14}, {"state": "the surface after the step", "is": "a minimum", "bonded_neighbours_Å": {"O102": "H118 0.97, Cu94 1.85, Cu86 1.85"}, "bader_charges_e": {"O102": -1.16}, "gap_eV": {"r²SCAN+rVV10": 1.15, "HSE06-D3(BJ)": 2.39}, "band_edges_from_the_vacuum_eV": {"r²SCAN+rVV10": {"highest_filled": -4.17, "lowest_empty": -3.02}, "HSE06-D3(BJ)": {"highest_filled": -4.91, "lowest_empty": -2.52}}, "dipole_e_Å": 0.0}, {"state": "the products together on the surface", "bonded_neighbours_Å": {"O102": "H118 0.97, Cu94 1.84, Cu86 1.86", "Ru121": "H137 1.76, H136 1.77, C134 1.89, C132 1.89, C123 2.08, C124 2.20, C122 2.25, C125 2.27", "H136": "H137 0.87, Ru121 1.77", "H137": "H136 0.87, Ru121 1.76"}, "bader_charges_e": {"O102": -1.17, "Ru121": 0.81, "H136": -0.06, "H137": 0.06}, "gap_eV": {"r²SCAN+rVV10": 1.15, "HSE06-D3(BJ)": 2.39}, "dipole_e_Å": 0.04}], "vibrations_at_its_top": {"method": "r²SCAN+rVV10, harmonic, with imaginary wavenumbers written as negative", "moving_atoms": "C5H8Ru", "zero_point_energy_less_the_reactants_eV": 0.08, "wavenumbers_per_cm": [3834, 3218, 3214, 3207, 3124, 3116, 3115, 1570, 1506, 1501, 1488, 1382, 1355, 1049, 1042, 1010, 967, 954, 905, 865, 845, 805, 776, 750, 586, 519, 509, 500, 468, 445, 439, 413, 348, 303, 288, 247, 216, 147, 117, 79, 58, -79]}, "positions_Å": {"the approximate top": "Cu86 0.17 10.38 13.78; Cu94 0.12 7.55 13.85; O102 0.24 8.99 15.01; H118 1.11 8.97 15.43; Ru121 -1.11 9.27 17.59; C122 0.82 9.51 18.73; C123 -0.36 9.97 19.38; C124 -1.30 8.92 19.68; C125 -0.97 11.16 18.90; H126 1.50 10.24 18.29; H127 1.26 8.58 19.05; H128 -2.27 9.19 20.09; H129 -0.92 7.96 20.00; H130 -1.92 11.47 19.31; H131 -0.34 11.95 18.50; C132 -0.89 7.47 17.10; O133 -0.80 6.33 16.94; C134 -2.94 9.30 17.19; O135 -4.09 9.27 17.10; H136 -0.69 11.17 16.51; H137 -0.41 11.13 15.79", "the surface after the step": "Cu86 0.02 10.37 13.88; Cu94 0.03 7.55 13.87; O102 0.00 8.96 15.06; H118 0.82 8.96 15.58"}}, {"sort": "transfer of its hydrogen to the fragment's tmm", "equation": "Ru(tmm)(CO)₂* + H₂ → RuH(CO)₂(tmm·H)*", "reacting_bonds": {"where_the_path's_search_began": "with its hydrogen going to a CH₂ bonded to one C and one Ru", "bonds_to_form": ["H137–C122", "Ru121–H136"], "bonds_to_break": ["H136–H137"], "bonds_free_to_break_or_stay": ["Ru121–C122"]}, "outcome": "Two saddles were found on the path. DFT relaxed another start to a lower form of the product than the path's end, and that gives the reaction energy. No way to it was joined.", "values": [{"quantity": "barrier, from the bound molecule to the highest saddle", "eV": {"r²SCAN+rVV10": 0.78, "HSE06-D3(BJ)": 0.85, "optB88-vdW": 0.77, "rev-vdW-DF2": 0.73}, "agreement": "The slab's 4 methods with dispersion span 0.12 eV, or 15% of r²SCAN+rVV10's value."}, {"quantity": "energy of the highest saddle, from the reactants apart", "eV": {"r²SCAN+rVV10": 0.69, "HSE06-D3(BJ)": 0.73, "optB88-vdW": 0.66, "rev-vdW-DF2": 0.65}, "agreement": "The slab's 4 methods with dispersion agree on the sign, and span 0.08 eV, or 12% of r²SCAN+rVV10's value."}, {"quantity": "reaction energy with all the products on the surface, from the reactants apart", "eV": {"r²SCAN+rVV10": -1.11, "HSE06-D3(BJ)": -1.18, "optB88-vdW": -0.98, "rev-vdW-DF2": -0.97}, "agreement": "The slab's 4 methods with dispersion agree on the sign, and span 0.21 eV, or 19% of r²SCAN+rVV10's value."}], "states": [{"state": "saddle 1", "is": "a saddle", "energy_eV": 0.69, "lengths_Å": {"H137–C122": 3.57, "Ru121–H136": 2.21, "H136–H137": 0.77, "Ru121–C122": 2.26}, "angles_deg": {"H136–H137–C122": 52, "Ru121–C122–H137": 48, "H137–H136–Ru121": 118, "C122–Ru121–H136": 90}, "imaginary_wavenumber_per_cm": 116, "bonded_neighbours_Å": {"Ru121": "C132 1.87, C134 1.88, C123 2.07, C124 2.13, C122 2.26, C125 2.30", "C122": "H127 1.08, H126 1.08, C123 1.43, Ru121 2.26", "H136": "H137 0.77", "H137": "H136 0.77"}, "bader_charges_e": {"Ru121": 0.85, "C122": -0.17, "H136": -0.04, "H137": 0.0, "sum over the atoms from the gas": -0.05}, "gap_eV": {"r²SCAN+rVV10": 1.15, "HSE06-D3(BJ)": 2.38}, "dipole_e_Å": 0.14, "other_bonds_since_the_reactants": "O102–Ru121 parted"}, {"state": "the products together on the surface", "bonded_neighbours_Å": {"Ru121": "H136 1.57, C134 1.87, C132 1.87, C123 2.24, C124 2.25, C125 2.26, O102 2.33", "C122": "H137 1.09, H127 1.09, H126 1.09, C123 1.50", "H136": "Ru121 1.57", "H137": "C122 1.09"}, "bader_charges_e": {"Ru121": 0.86, "C122": 0.06, "H136": -0.12, "H137": 0.01}, "gap_eV": {"r²SCAN+rVV10": 1.15, "HSE06-D3(BJ)": 2.39}, "dipole_e_Å": -0.03}]}, {"sort": "displacement of the fragment's CO", "equation": "Ru(tmm)(CO)₂* + H₂ → Ru(tmm)(CO)(H₂)* + CO", "outcome": "All the structures that it had calculated, on any proposed path, were then linked to their near neighbours. The top that is given is the highest structure on the lowest such chain from the whole molecule to a product of this sort, perhaps at another site. That product lies at about +1.0 eV in r²SCAN+rVV10, but the products that are given are the first search's. Any doubts or notes on a saddle or a path are the first search's.", "doubts": ["Its top is the highest structure on the lowest way through all that DFT's search calculated, and may be no true saddle.", "Some of these results are doubtful; see the notes after them."], "values": [{"quantity": "barrier, from the bound molecule to the approximate top", "eV": {"r²SCAN+rVV10": 1.72, "HSE06-D3(BJ)": 2.07, "optB88-vdW": 1.85, "rev-vdW-DF2": 1.81}, "agreement": "The slab's 4 methods with dispersion span 0.35 eV, or 20% of r²SCAN+rVV10's value."}, {"quantity": "energy of the approximate top, from the reactants apart", "eV": {"r²SCAN+rVV10": 1.62, "HSE06-D3(BJ)": 1.95, "optB88-vdW": 1.74, "rev-vdW-DF2": 1.73}, "agreement": "The slab's 4 methods with dispersion agree on the sign, and span 0.33 eV, or 20% of r²SCAN+rVV10's value."}, {"quantity": "reaction energy with all the products on the surface, from the reactants apart", "eV": {"r²SCAN+rVV10": 1.02, "HSE06-D3(BJ)": 1.47, "optB88-vdW": 1.29, "rev-vdW-DF2": 1.26}, "agreement": "The slab's 4 methods with dispersion agree on the sign, and span 0.45 eV, or 44% of r²SCAN+rVV10's value."}, {"quantity": "reaction energy with the by-product in the gas, from the reactants apart", "eV": {"r²SCAN+rVV10": 1.45, "HSE06-D3(BJ)": 1.32, "optB88-vdW": 1.49, "rev-vdW-DF2": 1.46}, "agreement": "The slab's 4 methods with dispersion agree on the sign, and span 0.17 eV, or 12% of r²SCAN+rVV10's value."}, {"quantity": "desorption energy of the by-product, which includes the surface's relaxation afterwards, with no barrier searched for", "eV": {"r²SCAN+rVV10": 0.43, "HSE06-D3(BJ)": -0.16, "optB88-vdW": 0.21, "rev-vdW-DF2": 0.19}, "agreement": "The slab's 4 methods with dispersion disagree on the sign, and span 0.59 eV, or 137% of r²SCAN+rVV10's value."}], "states": [{"state": "the approximate top", "lengths_Å": {"Ru121–H137": 1.76, "Ru121–C132": 2.51, "Ru121–H136": 1.72, "H136–H137": 0.87}, "bonded_neighbours_Å": {"Ru121": "H136 1.72, H137 1.76, C134 1.86, C123 2.07, C124 2.14, C125 2.23, C122 2.33, C132 2.51", "C132": "O133 1.16, Cu94 2.12, Ru121 2.51", "H136": "H137 0.87, Ru121 1.72", "H137": "H136 0.87, Ru121 1.76"}, "bader_charges_e": {"Ru121": 0.8, "C132": 0.93, "H136": 0.01, "H137": -0.03}, "gap_eV": {"r²SCAN+rVV10": 1.15, "HSE06-D3(BJ)": 2.39}, "dipole_e_Å": 0.09}, {"state": "the path's end", "is": "a minimum", "energy_eV": 1.02, "lengths_Å": {"Ru121–H137": 1.71, "Ru121–C132": 3.57, "Ru121–H136": 1.74, "H136–H137": 0.88}, "bonded_neighbours_Å": {"Ru121": "H137 1.71, H136 1.74, C134 1.86, C123 2.06, C124 2.16, C125 2.22, C122 2.26, O102 2.28", "C132": "O133 1.16, Cu94 2.02, Cu85 2.05", "H136": "H137 0.88, Ru121 1.74", "H137": "H136 0.88, Ru121 1.71"}, "bader_charges_e": {"Ru121": 0.8, "C132": 0.9, "H136": -0.04, "H137": 0.01}, "gap_eV": {"r²SCAN+rVV10": 1.15, "HSE06-D3(BJ)": 2.37}, "dipole_e_Å": -0.08, "other_bonds_since_the_reactants": "Cu85–C132 and Cu94–C132 formed"}, {"state": "the surface after the step", "is": "a minimum", "lengths_Å": {"Ru121–H137": 1.7, "Ru121–H136": 1.74, "H136–H137": 0.89}, "bonded_neighbours_Å": {"Ru121": "H137 1.70, H136 1.74, C134 1.85, C123 2.06, C124 2.16, C125 2.21, C122 2.27, O102 2.26", "H136": "H137 0.89, Ru121 1.74", "H137": "H136 0.89, Ru121 1.70"}, "bader_charges_e": {"Ru121": 0.81, "H136": -0.07, "H137": 0.01}, "gap_eV": {"r²SCAN+rVV10": 1.14, "HSE06-D3(BJ)": 2.38}, "band_edges_from_the_vacuum_eV": {"r²SCAN+rVV10": {"highest_filled": -4.27, "lowest_empty": -3.13}, "HSE06-D3(BJ)": {"highest_filled": -5.05, "lowest_empty": -2.66}}, "dipole_e_Å": -0.08}], "notes_on_the_results": {"doubts": ["A stretch of that way, between two like minima, has no located saddle, and a higher one may lie there."]}}], "rates": {"about": "Rates are by transition-state theory, from each named method's energies on r²SCAN+rVV10's structures, with a value for each temperature. The spread is the range of the methods' logarithms. rev-vdW-DF2 and optB88-vdW are close kin, so their agreement shows little. Gases are ideal, with their translation, rigid rotation, symmetry number and spin. Calculated vibrations are r²SCAN+rVV10's harmonic ones, of the whole molecule and of the surface's light atoms that it engages. A small imaginary one counts as real, and any under 50 cm⁻¹ is raised to that. Every site is taken to cover 0.2 nm², to match the calculated one, to ignore its neighbours and to trap each molecule that strikes it while it's empty. Desorption follows from that by detailed balance. “At once” marks a constant over kT/h, about 10¹³ s⁻¹, where this theory fails and no spread is given. A reaction's rate is how fast an unreacted site is converted for good, if that were its only reaction. A product can fall back until its by-product leaves, or until a further step uses it up, which is assumed to take a second. Only the time that a site spends unreacted is counted, so a rate can exceed that step's. The rate includes the wait for a molecule, so it can't exceed the collisions, and methods that all reach that limit may still differ on the barrier. Tunnelling, other conformers and a weakly bound molecule's free gliding are left out, so the spread isn't the whole error. These are single steps on an ideal face, and not rates of growth.", "celsius": [150, 250, 350, 450], "gas_pressure_Pa": 10, "log10_collisions_with_a_site_per_second": [5.3, 5.2, 5.2, 5.1], "the_whole_molecule": {"vibrations": "calculated", "entropy_of_adsorption_J_per_mol_K_at_250_C_and_1_bar": -66, "desorption": {"log10_prefactor_per_second_at_250_C": 12.4, "arrhenius_activation_energy_eV_at_250_C": {"r²SCAN+rVV10": 0.01, "optB88-vdW": 0.02, "HSE06-D3(BJ)": 0.03}, "log10_rate_constant_per_second": {"r²SCAN+rVV10": [12.4, 12.4, 12.4, 12.4], "rev-vdW-DF2": [12.5, 12.5, 12.5, 12.5], "optB88-vdW": [12.2, 12.2, 12.3, 12.3], "HSE06-D3(BJ)": [12.1, 12.2, 12.2, 12.2], "spread": [0.4, 0.3, 0.3, 0.3]}}, "log10_share_of_sites_taken_if_it_did_not_react": {"r²SCAN+rVV10": [-7.1, -7.2, -7.2, -7.2], "rev-vdW-DF2": [-7.3, -7.3, -7.3, -7.3], "optB88-vdW": [-6.9, -7.0, -7.1, -7.1], "HSE06-D3(BJ)": [-6.9, -7.0, -7.1, -7.1], "spread": [0.4, 0.3, 0.2, 0.2]}}, "reactions": [{"equation": "Ru(tmm)(CO)₂* + H₂ → Ru(tmm)(CO)₂(H₂), which leaves the face", "note": "An approximate top stands in for its transition state, so its rate is rough.", "vibrations": "calculated", "over_its_transition_state_from_the_bound_molecule": {"log10_prefactor_per_second_at_250_C": 11.0, "arrhenius_activation_energy_eV_at_250_C": {"r²SCAN+rVV10": 0.78, "rev-vdW-DF2": 0.72, "optB88-vdW": 0.76, "HSE06-D3(BJ)": 0.84}, "log10_rate_constant_per_second": {"r²SCAN+rVV10": [1.7, 3.5, 4.7, 5.5], "rev-vdW-DF2": [2.3, 4.0, 5.1, 5.9], "optB88-vdW": [1.9, 3.6, 4.8, 5.7], "HSE06-D3(BJ)": [0.9, 2.9, 4.2, 5.1], "spread": [1.4, 1.1, 0.9, 0.8]}}, "log10_reverse_rate_constant_per_second": {"r²SCAN+rVV10": [5.3, 6.8, 7.8, 8.5], "rev-vdW-DF2": [5.9, 7.2, 8.2, 8.9], "optB88-vdW": [6.7, 7.9, 8.7, 9.3], "HSE06-D3(BJ)": [4.0, 5.7, 6.9, 7.8], "spread": [2.7, 2.2, 1.8, 1.5]}, "desorption_of_its_by_product": {"log10_prefactor_per_second_at_250_C": 17.7, "arrhenius_activation_energy_eV_at_250_C": {"r²SCAN+rVV10": 0.59, "optB88-vdW": 0.57, "HSE06-D3(BJ)": 0.68}, "log10_rate_constant_per_second": {"r²SCAN+rVV10": [10.6, 12.0, 12.9, "at once"], "rev-vdW-DF2": ["at once", "at once", "at once", "at once"], "optB88-vdW": [10.9, 12.2, 13.1, "at once"], "HSE06-D3(BJ)": [9.6, 11.1, 12.2, 12.9]}}, "log10_chance_that_a_colliding_molecule_reacts_before_it_leaves": {"r²SCAN+rVV10": [-10.7, -8.9, -7.7, -6.8], "rev-vdW-DF2": [-10.2, -8.5, -7.4, -6.5], "optB88-vdW": [-10.3, -8.6, -7.5, -6.6], "HSE06-D3(BJ)": [-11.2, -9.3, -8.1, -7.1], "spread": [1.0, 0.8, 0.7, 0.6]}, "log10_rate_per_site_per_second_if_it_were_the_only_reaction": {"r²SCAN+rVV10": [-5.4, -3.7, -2.6, -1.7], "rev-vdW-DF2": [-4.9, -3.3, -2.2, -1.4], "optB88-vdW": [-5.0, -3.4, -2.3, -1.5], "HSE06-D3(BJ)": [-5.9, -4.1, -2.9, -2.0], "spread": [1.0, 0.8, 0.7, 0.6]}}, {"equation": "Ru(tmm)(CO)₂* + H₂ → RuH(CO)₂(tmm·H)*", "note": "By r²SCAN+rVV10 at 450 °C its product mostly falls back, so its rate rests on the assumed further step, and would be higher if that is quicker.", "vibrations": "calculated", "over_its_transition_state_from_the_bound_molecule": {"log10_prefactor_per_second_at_250_C": 10.8, "log10_rate_constant_per_second": {"r²SCAN+rVV10": [1.7, 3.4, 4.6, 5.5], "rev-vdW-DF2": [2.4, 4.0, 5.1, 5.9], "optB88-vdW": [1.9, 3.6, 4.8, 5.6], "HSE06-D3(BJ)": [1.0, 2.9, 4.1, 5.1], "spread": [1.4, 1.1, 1.0, 0.8]}}, "log10_rate_per_site_per_second_if_it_were_the_only_reaction": {"r²SCAN+rVV10": [-5.4, -3.7, -3.1, -3.9], "rev-vdW-DF2": [-4.9, -3.4, -4.0, -4.9], "optB88-vdW": [-5.0, -3.5, -4.0, -4.9], "HSE06-D3(BJ)": [-5.9, -4.1, -3.0, -3.5], "spread": [1.0, 0.7, 1.0, 1.4]}}, {"equation": "Ru(tmm)(CO)₂* + H₂ → Ru(tmm)(CO)(H₂)* + CO", "note": "An approximate top stands in for its transition state, so its rate is rough.", "vibrations": "calculated", "over_its_transition_state_from_the_bound_molecule": {"log10_prefactor_per_second_at_250_C": 10.1, "log10_rate_constant_per_second": {"r²SCAN+rVV10": [-10.1, -6.2, -3.6, -1.7], "rev-vdW-DF2": [-11.2, -7.1, -4.4, -2.4], "optB88-vdW": [-11.7, -7.5, -4.7, -2.7], "HSE06-D3(BJ)": [-14.3, -9.6, -6.5, -4.2], "spread": [4.2, 3.4, 2.9, 2.5]}}, "log10_rate_per_site_per_second_if_it_were_the_only_reaction": {"r²SCAN+rVV10": [-17.2, -13.4, -10.8, -8.9], "rev-vdW-DF2": [-18.5, -14.5, -11.7, -9.7], "optB88-vdW": [-18.7, -14.6, -11.8, -9.8], "HSE06-D3(BJ)": [-21.2, -16.6, -13.5, -11.3], "spread": [4.0, 3.2, 2.7, 2.4]}}]}, "run_times": ["r²SCAN+rVV10 relaxation, with the learned potential PET-MAD choosing the steps, 20 runs (120 to 137 atoms): 71 to 946 s each on 16 vCPUs (AMD EPYC, Intel Xeon).", "r²SCAN+rVV10 single point, with a search for lower electronic states, 34 runs (120 to 137 atoms): 193 to 1,633 s each on 16 vCPUs (AMD EPYC, Intel Xeon).", "r²SCAN+rVV10 relaxation of a molecule in the DFT code, with the learned potential PET-MAD choosing the steps, 4 runs (2 to 17 atoms): 13 to 145 s each on 8 vCPUs (AMD EPYC, Intel Xeon).", "r²SCAN+rVV10 single point of a molecule in the DFT code, with a search for lower electronic states, 4 runs (2 to 17 atoms): 18 to 118 s each on 8 vCPUs (AMD EPYC, Intel Xeon).", "search for the step's paths with the learned potential PET-MAD and D3(BJ), 3 runs (137 atoms): 3,509 to 3,584 s each on 32 vCPUs (Intel Xeon).", "first guesses at the step's saddles with the learned potential PET-MAD and D3(BJ), 3 runs (137 atoms): 325 to 651 s each on 16 vCPUs (AMD EPYC, Intel Xeon).", "searches for saddles and their ends with a learned potential, and not DFT, 9 runs (137 atoms): 10 to 445 s each on one shared H100.", "turning groups about their bonds, with no energies, 3 runs: 2 s each on 4 vCPUs (AMD EPYC).", "checks of the proposed structures with the learned potential PET-MAD and D3(BJ), 3 runs (137 atoms): 401 to 718 s each on 8 vCPUs (AMD EPYC).", "r²SCAN+rVV10 search for saddles and their ends in the DFT code, with the learned potential PET-MAD choosing the steps, 3 runs (137 atoms): 1,481 to 7,672 s each on 32 vCPUs (AMD EPYC, Intel Xeon).", "r²SCAN+rVV10 search for saddles and their ends in the DFT code, with the learned potential PET-MAD choosing the steps, 5 runs (137 atoms): 1,990 to 4,976 s each on 16 vCPUs (AMD EPYC, Intel Xeon).", "anneals by molecular dynamics, and relaxations with a learned potential, and not DFT, 4 runs (120 to 137 atoms): 50 to 62 s each on one shared H100.", "rev-vdW-DF2 single point of a molecule in the DFT code, with a search for lower electronic states, 4 runs (2 to 17 atoms): 10 to 28 s each on 8 vCPUs (AMD EPYC, Intel Xeon).", "optB88-vdW single point of a molecule in the DFT code, with a search for lower electronic states, 4 runs (2 to 17 atoms): 10 to 29 s each on 8 vCPUs (AMD EPYC, Intel Xeon).", "HSE06-D3(BJ) single point of a molecule in the DFT code, with a search for lower electronic states, 3 runs (2 atoms): 9 to 25 s each on 8 vCPUs (AMD EPYC, Intel Xeon).", "rev-vdW-DF2 single point, with a search for lower electronic states, 7 runs (120 to 137 atoms): 46 to 203 s each on 16 vCPUs (AMD EPYC, Intel Xeon).", "optB88-vdW single point, with a search for lower electronic states, 7 runs (120 to 137 atoms): 75 to 213 s each on 16 vCPUs (AMD EPYC, Intel Xeon).", "HSE06-D3(BJ) single point, with a search for lower electronic states, 7 runs (120 to 137 atoms): 626 to 1,768 s each on 16 vCPUs (AMD EPYC, Intel Xeon).", "rev-vdW-DF2 single points on 4 structures in the DFT code, with a search for lower electronic states, 3 runs (137 atoms): 430 to 781 s each on 16 vCPUs (AMD EPYC, Intel Xeon).", "optB88-vdW single points on 4 structures in the DFT code, with a search for lower electronic states, 3 runs (137 atoms): 496 to 981 s each on 16 vCPUs (Intel Xeon).", "HSE06-D3(BJ) single points on 4 structures in the DFT code, with a search for lower electronic states, 3 runs (137 atoms): 2,880 to 5,310 s each on 16 vCPUs (AMD EPYC, Intel Xeon).", "search for the lowest product with the learned potential PET-MAD and D3(BJ) (137 atoms): 197 s on 16 vCPUs (AMD EPYC).", "r²SCAN+rVV10 search near a path's top in the DFT code, with the learned potential PET-MAD choosing the steps, 2 runs (137 atoms): 532 to 1,409 s each on 16 vCPUs (AMD EPYC, Intel Xeon).", "HSE06-D3(BJ) single point of a molecule in the DFT code, with a search for lower electronic states (17 atoms): 91 s on 16 vCPUs (Intel Xeon).", "r²SCAN+rVV10 force constants by finite differences in the DFT code, 30 runs (120 to 137 atoms): 201 to 3,028 s each on 16 vCPUs (AMD EPYC, Intel Xeon).", "r²SCAN+rVV10 force constants by finite differences in the DFT code, 3 runs (2 to 17 atoms): 25 to 719 s each on 8 vCPUs (AMD EPYC)."]}